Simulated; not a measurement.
{"formula": "Ti4CoPd3", "space_group": "P4/mmm", "property": "relaxed structure and formation energy", "method": {"name": "r²SCAN", "program": "dft", "known_error": "On magnetic metals in our tests, it missed measured formation enthalpies by 0.08 eV per atom and volumes by 2% on average. Its competing phases and elements may have used any of our builds. Put on one zero, their energies agreed within 0.13 meV per atom in nine of ten, but about one magnetic run in fifty ended in another state."}, "notes": ["A learned potential took the relaxation's first steps, and DFT finished it. No distortion of lower symmetry was looked for, except any that an order of spins or orbitals brings, so the crystal may be unstable against one.", "The hull is built from a list of measured and predicted phases of these elements, in the same method. Most of those were relaxed by a learned potential and then loosely by DFT, which in a few left the potential's cell as it was.", "In our tests the cohesive energies of 22 transition metals missed by 0.4 eV per atom on average, and a compound carries its elements' errors in proportion.", "The states at the Fermi level are averaged over about 0.1 eV.", "A label such as Ti1 counts that element's sites, in the structure's order.", "The formation energy is relative to ω-Ti (lower in r²SCAN than its usual form), ferromagnetic fcc Co (lower in r²SCAN than its usual form) and fcc Pd (ferromagnetic in r²SCAN, unlike the real metal; the moments lower that metal by about 10 meV per Pd atom).", "Our list of phases has no other structure of this formula, so none was compared.", "r²SCAN puts the magnetic metals Cr, Fe and Co too low in energy beside many of their compounds, so one that has been made can seem unstable, most of all where that element is among its competing phases. In our tests, the formation energies of CoSb, Co₂P, Zr₂Co, HfCo₂, FeGe, FeSi and Cr₃Si lay about 0.1 to 0.2 eV per atom above measured ones, but those of Pt's alloys with Cr or Fe (CrPt₃, FePt, FePt₃ and Fe₃Pt) lay about as far below.", "r²SCAN can give a metal moments that are too large, or that the real one lacks, and can choose the wrong order."], "caution": "Some of these results are doubtful; see the notes after them.", "structure": {"cell": {"a": 2.874, "c": 14.455}, "sites": [["Ti", "2g", 0, 0, 0.1074], ["Ti", "2g", 0, 0, 0.3693], ["Co", "1c", 0.5, 0.5, 0], ["Pd", "1d", 0.5, 0.5, 0.5], ["Pd", "2h", 0.5, 0.5, 0.236]], "relaxed_in": "r²SCAN", "before_relaxation": {"source": "a calculated one from the Alexandria database", "space_group": "P4/mmm", "cell": {"a": 2.857, "c": 14.717}, "sites": [["Ti", "2g", 0, 0, 0.1071], ["Ti", "2g", 0, 0, 0.3696], ["Co", "1c", 0.5, 0.5, 0], ["Pd", "1d", 0.5, 0.5, 0.5], ["Pd", "2h", 0.5, 0.5, 0.238]]}}, "values": {"formation_energy_eV_per_atom": -0.487, "energy_above_hull_meV_per_atom": 31, "cohesive_energy_eV_per_atom": 4.96, "band_gap_eV": 0.0, "states_at_fermi_level_per_eV_per_atom": 0.85, "unenhanced_sommerfeld_coefficient_mJ_per_K2_per_mol_of_atoms": 2.01, "density_g_per_cm3": 7.92, "volume_Å3_per_atom": 14.93, "magnetic_order": "ferrimagnetic", "kind_of_order_is_decided_in_this_method": false, "net_moment_μB_per_formula_unit": 0.81, "dimensions_of_bonding": 3, "is_polar": false, "nearest_neighbours_Å": {"Ti–Co": 2.56, "Ti–Pd": 2.75}, "neighbours": {"Ti1": "4 Co at 2.56 Å, 4 Pd at 2.75 Å and 5 Ti (4 at 2.87 and 1 at 3.10 Å)", "Ti2": "8 Pd (4 at 2.78 and 4 at 2.80 Å) and 4 Ti at 2.87 Å [cuboctahedron]", "Co": "8 Ti at 2.56 Å and 4 Co at 2.87 Å [distorted cuboctahedron]", "Pd1": "8 Ti at 2.78 Å and 4 Pd at 2.87 Å [cuboctahedron]", "Pd2": "8 Ti (4 at 2.75 and 4 at 2.80 Å) and 4 Pd at 2.87 Å [cuboctahedron]"}, "shortest_distances_of_other_pairs_Å": {"Co–Pd": 3.41}, "lowest_mixture_of_other_formulas": [{"formula": "Ti2Pd3", "space_group": "Cmcm", "share_of_atoms": 0.469, "formation_energy_eV_per_atom": -0.616, "structure_is_from": "the Materials Project"}, {"formula": "Ti2Pd", "space_group": "I4/mmm", "share_of_atoms": 0.281, "formation_energy_eV_per_atom": -0.453, "structure_is_from": "the Materials Project"}, {"formula": "TiCo", "space_group": "Pm-3m", "share_of_atoms": 0.25, "formation_energy_eV_per_atom": -0.408, "structure_is_from": "the Materials Project"}], "energy_above_that_mixture_meV_per_atom": 31}, "notes_on_the_results": {"notes": ["The magnetic order is undecided, since the lowest states are too close to rank with confidence.", "In its magnetic order, a distortion shifts atoms by up to 0.01 Å, which is averaged out in the structure that is given."]}, "run_times": {"relaxation_and_ground_state": ["The learned potential PET-OMat, first guess at the structure, which DFT may not use (8 atoms): 8 s on 4 vCPUs (AMD EPYC).", "r²SCAN single point, 15 runs: from 10 s (8 atoms, 72 k-points, spin-polarised) to 1.8 min (8 atoms, 392 k-points, spin-polarised, light settings) on 4 vCPUs, summing to 9.6 min.", "r²SCAN single point, 4 runs (spin-polarised): from 16 s (16 atoms, 392 k-points) to 46 s (32 atoms, 128 k-points, light settings) on 16 vCPUs (AMD EPYC), summing to 1.9 min.", "r²SCAN relaxation, 4 runs (spin-polarised): from 16 s (8 atoms, 324 k-points, 5 steps) to 61 s (16 atoms, 392 k-points, 5 steps) on 16 vCPUs (AMD EPYC), summing to 2.2 min.", "r²SCAN single point (8 atoms, 392 k-points, spin-polarised, light settings): 85 s on 4 vCPUs (AMD EPYC).", "r²SCAN single point (16 atoms, 196 k-points, spin-polarised, light settings): 19 s on 16 vCPUs (AMD EPYC).", "r²SCAN single point with band energies (8 atoms, 784 k-points, bands at 198 k-points, spin-polarised): 37 s on 16 vCPUs (AMD EPYC).", "Together these used 2.1 vCPU-hours."]}}